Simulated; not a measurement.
{"formula": "La2BiCuS5", "space_group": "Pnma", "property": "surface energy and band edges", "of": {"face": "(1 0 0)", "termination": "S, with Bi at 0.75 Å beneath it as cut"}, "method": {"name": "r²SCAN on a slab, with HSE06 for the band edges that are marked so", "program": "dft", "known_error": "In our tests on ten faces, ionisation energies were on average 0.4 eV off in HSE06 and 0.8 in r²SCAN, and up to 1.1 and 1.7 too low (MgO), and seven faces' affinities 0.3 and 0.4 eV off on average, and up to 0.9 and 1.2; the surface energy is untested."}, "notes": ["The band edges are the crystal's own, and leave out the face's states in the gap.", "The cut isn't flat, but goes round some atoms.", "The cut breaks 11.7 La–S (2.98 to 3.45 Å) and 2.9 Bi–S (2.80 Å) bonds per nm², for the two new faces together.", "The slab is bare and stoichiometric. A learned potential (PET-OMat) chose its cut and starting positions, from which r²SCAN relaxed it, with its middle held. A reconstruction may have been missed.", "The remaining notes are on the crystal's structure and ground state.", "r²SCAN puts Cu's and Ag's filled d levels too high, so such a compound's gap is typically 0.6 to 1.1 eV too narrow, and can close."], "caution": "Some of these results are doubtful; see the notes after them.", "structure": {"cell": {"a": 12.06, "b": 3.998, "c": 17.075}, "sites": [["La", "4c", 0.0352, 0.25, 0.1733], ["La", "4c", 0.3741, 0.25, 0.0971], ["Bi", "4c", 0.2996, 0.25, 0.8629], ["Cu", "4c", 0.4099, 0.25, 0.4972], ["S", "4c", 0.0102, 0.25, 0.7017], ["S", "4c", 0.0854, 0.25, 0.9262], ["S", "4c", 0.106, 0.25, 0.4687], ["S", "4c", 0.2624, 0.25, 0.2655], ["S", "4c", 0.3087, 0.25, 0.6095]], "relaxed_in": "r²SCAN", "starting_structure": "a calculated one from the Materials Project", "slab": {"atoms": 72, "thickness_A": 24.1, "surface_cell": {"a": 4.0, "b": 17.07, "gamma": 90.0}}}, "values": {"surface_energy_J_per_m2": 0.68, "ionisation_energy_eV": 5.12, "electron_affinity_eV": 3.87, "ionisation_energy_hse06_eV": 5.49, "electron_affinity_hse06_eV": 3.79, "gap_at_face_eV": 0.66, "filled_surface_states_above_valence_top_eV": 0.59, "tensile_surface_stress_averaged_over_directions_N_per_m": 0.2, "outer_atoms_move_out_from_slab_middle_A": {"S": 0.07}}, "ground_state": {"method": "r²SCAN", "program": "dft", "energy_above_hull_meV_per_atom": 0, "magnetic_order": "none"}, "notes_on_the_results": {"notes": ["The surface energy isn't converged with thickness: a thinner slab gives 0.61 J/m².", "The values leave out spin–orbit coupling, which takes the crystal's gap from 1.25 to 1.16 eV, and can move both band edges."]}, "run_times": {"this_property": ["The learned potential PET-OMat, first guess at the structure, which DFT may not use (36 atoms): 12 s on 4 vCPUs (AMD EPYC).", "The learned potential PET-OMat, screening and relaxations of candidate slabs, 3 runs (at most 128 atoms): from 2.3 min (1 face) to 7.7 min (13 faces) on 16 vCPUs (AMD EPYC), summing to 12 min.", "r²SCAN relaxation in a fixed cell, 10 runs (cell with vacuum): from 27 s (36 atoms, 10 k-points, 6 steps) to 4.3 min (108 atoms, 12 k-points, 9 steps) on 16 vCPUs (AMD EPYC), summing to 16 min.", "r²SCAN single point, 13 runs: from 16 s (36 atoms, 12 k-points, cell with vacuum) to 3.0 min (108 atoms, 16 k-points, cell with vacuum) on 16 vCPUs (AMD EPYC), summing to 11 min.", "r²SCAN single point, 5 runs (36 atoms): from 18 s (4 k-points, cell with vacuum) to 73 s (12 k-points, cell with vacuum) on 4 vCPUs (AMD EPYC), summing to 3.7 min.", "r²SCAN single point with band energies, 6 runs: from 12 s (36 atoms, 24 k-points, bands at 1 k-point) to 4.5 min (108 atoms, 16 k-points, bands at 15 k-points, cell with vacuum) on 16 vCPUs (AMD EPYC), summing to 15 min.", "r²SCAN single point with band energies (36 atoms, 10 k-points, bands at 1 k-point): 28 s on 4 vCPUs (AMD EPYC).", "HSE06 single point (36 atoms, 10 k-points): 20 s on 32 vCPUs (AMD EPYC).", "HSE06 single point, 4 runs (cell with vacuum): from 46 s (36 atoms, 4 k-points) to 3.7 min (72 atoms, 4 k-points) on 16 vCPUs (AMD EPYC), summing to 9.1 min.", "Together these used 17 vCPU-hours.", "These runs were for 5 cuts of its faces together."]}}